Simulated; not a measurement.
{"formula": "CaNpBr6", "space_group": "C2/m", "property": "one free layer's structure and bands, and the energy to peel it off the crystal", "method": {"name": "r²SCAN+rVV10, with HSE06 for the gap that is marked so", "program": "dft", "known_error": "Layers with moments or a Hubbard U are all but untested against measurement, and in our tests of r²SCAN+rVV10 on others its exfoliation energies lay within the wide scatter of measurements for three crystals and 35% under the one measurement for a fourth, the gaps of 11 monolayers were on average a fifth narrower than tunnelling spectra give on a substrate (which itself narrows them), and the ionisation energies of three dichalcogenides were within 0.15 eV of the usual values on a substrate, so that with the narrow gaps their affinities came out 0.4 to 0.6 eV too large, while wide-gap BN's ionisation energy was 1.5 eV too small. Those tests were all without HSE06."}, "notes": ["The gap is called direct or indirect in the zone of the layer's magnetic cell.", "X lies along the layer's a, and Y along its b.", "The f electrons may fill other orbitals in each run in HSE06, which isn't checked, so those gaps are less sure.", "The layer's values leave out spin–orbit coupling, which can narrow a gap by up to about 1 eV, and move its edges, where they have Np states.", "The free layer keeps the order of spins that it has within the crystal, and no other was tried.", "The shortest contact between the crystal's layers is Br–Br.", "The layer was relaxed with about 14 Å of vacuum between its images, keeping its symmetry, and wasn't tested for distortions or unstable vibrations. Its cell is converged to about 0.3% by its stress, with any steps made between relaxations in fixed cells.", "The space group and the ground state are the bulk crystal's, as are the sizes of the errors in the later notes, though their warnings about the method hold for the layer too.", "The remaining notes are on the crystal's structure and ground state.", "A partly filled 5f shell has several states in r²SCAN, and a calculation can end in one that is up to 0.1 eV per atom above the lowest, with another gap and another ranking of the magnetic orders.", "The ground state's moments on neptunium are the spins alone, without the orbital moments that spin–orbit coupling brings. The real moments on neptunium, and their order, may be quite different, or they may vanish.", "r²SCAN puts the filled 5f levels of neptunium too high and the empty ones too low, so the real gap may be much wider than r²SCAN's, as it was by 1.5 to 2 eV in our tests of three dioxides.", "r²SCAN+rVV10 can choose the wrong magnetic order, or give one to a crystal that really has none."], "caution": "Some of these results are doubtful; see the notes after them.", "structure": {"free_layer": {"layer_group_in_its_standard_setting": "cmmm", "cell": {"a": 8.29, "b": 11.261, "gamma": 90.0}, "columns": ["element", "x", "y", "height_Å", "moment_within_its_sphere_μB"], "atoms": [["Ca", 0.0, 0.0, 0.0, 0.0], ["Ca", 0.5, 0.5, 0.0, 0.0], ["Np", 0.0, 0.5, 0.0, 2.96], ["Np", 0.5, 0.0, 0.0, -2.96], ["Br", 0.2407, 0.5, -1.924, -0.03], ["Br", 0.2593, 0.0, -1.924, 0.03], ["Br", 0.7407, 0.0, -1.924, 0.03], ["Br", 0.7593, 0.5, -1.924, -0.03], ["Br", 0.0, 0.256, 0.0, -0.02], ["Br", 0.0, 0.744, 0.0, -0.02], ["Br", 0.5, 0.244, 0.0, 0.02], ["Br", 0.5, 0.756, 0.0, 0.02], ["Br", 0.2407, 0.5, 1.924, -0.03], ["Br", 0.2593, 0.0, 1.924, 0.03], ["Br", 0.7407, 0.0, 1.924, 0.03], ["Br", 0.7593, 0.5, 1.924, -0.03]], "relaxed_in": "r²SCAN+rVV10"}, "bulk_crystal": {"cell": {"a": 7.005, "b": 11.664, "c": 6.975, "beta": 107.25}, "sites": [["Ca", "2a", 0, 0, 0], ["Np", "2d", 0, 0.5, 0.5], ["Br", "4i", 0.2497, 0, 0.7376], ["Br", "8j", 0.2364, 0.3353, 0.7455]], "relaxed_in": "r²SCAN+rVV10", "starting_structure": "a calculated one from the Alexandria database"}}, "values": {"exfoliation_energy_meV_per_Å2": 11.8, "exfoliation_energy_meV_per_atom": 69, "layer_band_gap_eV": 1.66, "layer_gap_is_direct": null, "layer_least_direct_gap_eV": 1.66, "layer_least_direct_gap_at": "X", "layer_band_gap_hse06_eV": 2.92, "layer_ionisation_energy_eV": 7.26, "layer_electron_affinity_eV": 5.6, "layer_magnetic_order": "antiferromagnetic", "layer_thickness_between_outermost_nuclei_Å": 3.85, "layer_strain_when_freed_percent": {"least": -0.2, "greatest": 0.2}, "layer_spacing_in_the_crystal_Å": 5.83, "shortest_contact_between_layers_Å": 3.91}, "ground_state": {"method": "r²SCAN+rVV10", "program": "dft", "energy_above_hull_meV_per_atom": 1, "magnetic_order": "antiferromagnetic"}, "notes_on_the_results": {"notes": ["The layer's gap comes out indirect, with its valence top at X and its conduction bottom at S, but by under 0.1 eV, too little for the method to settle.", "In HSE06, by the DFT code, at the same positions and without spin–orbit coupling, the layer's gap is 2.92 eV. The crystal's gap in HSE06 is 2.94 eV.", "In the DFT code's r²SCAN+rVV10, the layer's gap is 1.47 eV with spin–orbit coupling and 0.89 eV without. These runs didn't find the layer's own gap again, even without the coupling. The run with the coupling was started with the spins along the layer's normal.", "A gap from a run that may have left the layer's own state isn't given as a value.", "The cell given is the layer's magnetic one, with 2 times the area of its chemical cell.", "The layer keeps about the crystal's gap, which suggests that its f electrons fill the same orbitals. If they don't, the exfoliation energy may be far off."]}, "run_times": {"this_property": ["r²SCAN+rVV10 single point, 6 runs (16 atoms, spin-polarised): from 96 s (6 k-points, cell with vacuum) to 4.2 min (30 k-points) on 16 vCPUs, summing to 16 min.", "r²SCAN+rVV10 single point (16 atoms, 6 k-points, spin-polarised, cell with vacuum): 4.5 min on 4 vCPUs (Intel Xeon).", "r²SCAN+rVV10 relaxation in a fixed cell, 5 runs (16 atoms, 6 k-points, spin-polarised, cell with vacuum): from 81 s (2 steps) to 2.9 min (5 steps) on 16 vCPUs (AMD EPYC), summing to 9.3 min.", "r²SCAN+rVV10 single point with band energies, 6 runs (16 atoms, spin-polarised, cell with vacuum): from 50 s (6 k-points, bands at 35 k-points) to 3.2 min (6 k-points, bands at 25 k-points) on 16 vCPUs, summing to 9.5 min.", "HSE06 single point with band energies, 2 runs (16 atoms, 4 k-points, bands at 1 k-point, spin-polarised, cell with vacuum): 6.8 to 8.0 min each on 32 vCPUs (AMD EPYC).", "HSE06 single point with band energies, 2 runs (16 atoms, 12 k-points, bands at 5 k-points, spin-polarised): 4.2 to 5.7 min each on 16 vCPUs (AMD EPYC).", "PBEsol+U single point, 4 runs (16 atoms, spin-polarised): from 14 s (8 k-points) to 3.4 min (4 k-points, cell with vacuum) on 4 vCPUs (Intel Xeon), summing to 6.8 min.", "PBEsol+U search for the lowest filling of the orbitals, 2 runs (16 atoms, spin-polarised, light settings): 3.5 min (8 k-points) and 10 min (4 k-points, cell with vacuum) on 4 vCPUs.", "r²SCAN+rVV10+SOC single point with band energies, 2 runs (16 atoms, 4 k-points, cell with vacuum): 7.7 min (bands at 13 k-points) and 14 min (with a search for the band edges over many further k-points) on 16 vCPUs (Intel Xeon).", "Together these used 27 vCPU-hours."]}}